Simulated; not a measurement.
{"formula": "BiSnBS4", "space_group": "P2_1", "property": "point defect", "of": {"defect": "Sn on Bi's site"}, "method": {"name": "r²SCAN+rVV10 supercell at one k-point, searched from several starting structures in PBEsol, corrected for its size, and set against HSE06's band edges", "program": "VASP 6.6.1, with our DFT code for the band edges and the permittivity, and pydefect 0.10.1 for the correction", "known_error": "This sort of defect wasn't checked systematically, but donors' levels deeper than 0.1 eV were 0.4 eV from measured ones on average, and anion vacancies' 0.6 eV, and localised holes were up to 0.8 eV too deep; formation energies were 0.5 eV off for Schottky and Frenkel pairs, nearly all in halides, and a like calculation of neutral oxygen vacancies was 0.8 eV off."}, "notes": ["Charges from +1 to −1 were calculated, in a supercell of 56 atoms whose images lie 11.2 Å apart. There, at one mean-value k-point, away from Γ, VASP relaxed ten defect structures with PBEsol, and then, with r²SCAN+rVV10, the best at each charge that the defect held. A relaxation stops, often at its first step in the second functional, once it is predicted to gain under 4 meV more in the first or 8 meV in the second, and that gain is counted. One that runs out of steps may have up to 50 meV left. The size correction (after Kumagai and Oba) uses a static permittivity of 11 to 56 by axis.", "Only the nearest neighbours are listed, so longer bonds may be left out.", "The remaining notes are on the crystal's structure and ground state.", "Without spin–orbit coupling, the gap in r²SCAN+rVV10 of a compound of Pb, Bi or Po can be far wider than the real one, as it is in PbTe and Bi₂Te₃.", "With spin–orbit coupling a gap in r²SCAN+rVV10 is usually too narrow, so it needn't be nearer the real one than the gap without."], "caution": "Some of these results are doubtful; see the notes after them.", "structure": {"cell": {"a": 5.979, "b": 6.267, "c": 9.124, "beta": 107.63}, "sites": [["Bi", "2a", 0.1919, 0, 0.355], ["Sn", "2a", 0.2301, 0.0724, 0.9426], ["B", "2a", 0.3468, 0.4963, 0.3032], ["S", "2a", 0.0651, 0.4929, 0.3398], ["S", "2a", 0.0967, 0.4801, 0.9218], ["S", "2a", 0.4931, 0.251, 0.2826], ["S", "2a", 0.5035, 0.7403, 0.2988]], "relaxed_in": "r²SCAN+rVV10", "starting_structure": "a guess, made by putting other elements into another crystal's structure, and relaxing or resizing it with learned potentials"}, "values": {"host_band_gap_eV": 2.05, "stable_charges": [0, -1], "further_charges_may_be_stable": true, "transition_levels": [{"charges": "0/-1", "above_valence_band_eV": 0.4, "below_conduction_band_eV": 1.66, "kind": "hole localised at the defect"}], "formation_energy_with_fermi_level_at_valence_band_top_eV": {"+1": 0.81, "0": 0.72, "-1": 1.12}, "formation_energy_with_fermi_level_in_mid_gap_eV": 0.09, "growth_for_these_energies": {"favours_the_defect": "most", "chemical_potentials_from_elements_at_0_K_eV": {"Sn": -0.52, "Bi": -0.35}, "in_equilibrium_with": ["solid SnS from the Materials Project", "solid SnB₄S₇ from Alexandria", "solid Sn₂S₃ from the Materials Project"]}, "opposite_growth": {"chemical_potentials_from_elements_at_0_K_eV": {"Sn": -0.46, "Bi": -0.26}, "in_equilibrium_with": ["solid Bi₂S₃ from the Materials Project", "solid BS from our own calculations"], "adds_to_formation_energy_eV": 0.03}, "unpaired_electrons": {"0": 1, "-1": 0}}, "ground_state": {"method": "r²SCAN+rVV10", "program": "our DFT code", "energy_above_hull_meV_per_atom": 0, "magnetic_order": "none"}, "notes_on_the_results": {"notes": ["Aligned by the mean electrostatic potential, HSE06's valence-band top lies 0.22 eV below r²SCAN+rVV10's, and its conduction-band bottom 0.16 eV above r²SCAN+rVV10's, whose gap is 1.67 eV with the supercell's settings. These values leave out spin–orbit coupling, which narrows the ground state's gap by 0.18 eV. Unless it is said below, a deep level stays put while those edges move, so its depth changes by that edge's shift.", "At the level (0/−1) the hole is localised on a single Sn (one with 3 S neighbours). Its energy is taken from the orbital that it empties, in the distorted cell with that orbital filled, since r²SCAN would spread it out, and moves with the valence-band top from r²SCAN to HSE06. In our tests holes that spread this far over their neighbours came out 0.2 to 0.3 eV too deep in a cell of the usual size. It isn't known whether the defect can turn positive, since no starting structure put a second hole into the first one's distortion.", "At a charge of −1, it has 3 S at 2.63 Å, where Bi had 3 S at 2.60 to 2.64 Å. At a charge of 0 the defect has the localised hole. 39% of its orbital is on one Sn, with 35% in all on three S nearby. The Sn's 3 bonds to S, of 2.63 Å, shorten by between 0.04 and 0.11 Å. The Sn moves 0.34 Å relative to those neighbours.", "At a charge of +1 it or the atoms near it can rearrange, but the best such structure that was found misses being stable by 0.08 eV where it comes nearest: it has 5 S at 2.63 to 3.12 Å and 1 B at 3.12 Å, where Bi had 3 S at 2.60 to 2.64 Å, and lies 0.9 Å off the site, and one Sn atom has moved 1.2 Å away from the defect's site, and two S have formed a bond of 2.09 Å.", "The following capture's numbers are only for information, and aren't settled, since the carrier is loosely trapped, and in GaN such a one's emission came out 0.8 eV too low. At a charge of 0 the defect can capture an electron from the conduction-band bottom, which frees 1.66 eV. The atoms then move, by 5.4 amu^½ Å in mass-weighted distance, and give 0.59 eV to phonons, so the emission peaks at 1.07 eV. Of that relaxation, 0.16 eV is the correction for the cell's size, mostly for the ions' polarisation beyond it. The motion and its forces are only those within the cell. By the forces that set off that motion, the phonons' mean energy is 28 meV, and so the Huang–Rhys factor is 21. That makes the band 0.30 eV wide at half its height in the cold, and 0.43 eV at 300 K. The two states' parabolas cross 0.48 eV up, which is the classical barrier to capture without light. Any error in HSE06's gap passes into these energies.", "At a charge of −1 at least one starting structure didn't settle, or rearranged the whole cell, and is left out.", "With the Fermi level less than 0.93 eV below the conduction-band bottom its energy is below zero, so it would form until it had pushed the Fermi level back."]}, "run_times": {"this_property": ["Our DFT code, r²SCAN single point, 2 runs (14 atoms): 10 s (30 k-points) and 26 s (120 k-points) on 4 vCPUs (AMD EPYC).", "Our DFT code, r²SCAN single point with band energies (14 atoms, 30 k-points, bands at 100 k-points): 16 s on 16 vCPUs (AMD EPYC).", "Our DFT code, r²SCAN single point with band energies, 2 runs (14 atoms, 30 k-points): 22 s (bands at 35 k-points) and 26 s (bands at 40 k-points) on 4 vCPUs (AMD EPYC).", "Our DFT code, HSE06 single point with band energies (14 atoms, 30 k-points, bands at 5 k-points): 88 s on 16 vCPUs (AMD EPYC).", "Our DFT code, r²SCAN single point with band energies (14 atoms, 60 k-points, bands at 4 k-points): 20 s on 4 vCPUs (AMD EPYC).", "Our DFT code, r²SCAN DFPT Γ-point phonons, permittivity and Born charges with their ground state (14 atoms, 60 k-points, further k-points of its own for the field's response): 61 s on 16 vCPUs (AMD EPYC).", "Our DFT code, r²SCAN DFPT Γ-point phonons with their ground state (14 atoms, 200 k-points): 87 s on 16 vCPUs (AMD EPYC).", "pydefect, finite-size charge corrections, 12 runs: 2 to 3 s each on 4 vCPUs (AMD EPYC), summing to 27 s.", "Its runs, timed or not, include those on the perfect crystal, and any on an element, but not those behind its hull of competing phases."]}}